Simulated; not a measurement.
{"formula": "Sr3CaHf4O12", "space_group": "Pm", "property": "point defect", "of": {"defect": "Nb on Hf's site", "site": ["Hf", "2c", 0.4928, 0.2525, 0.9738]}, "method": {"name": "HSE06 supercell at one k-point, with the atoms held where r²SCAN left them after a search in PBEsol, and corrected for its size", "program": "VASP 6.6.1, with our DFT code for the band gap and the permittivities, and pydefect 0.10.1 for the correction"}, "notes": ["Where Nb has a partly filled d or f shell, its levels are less sure, since its structures and spins come from semilocal functionals, and a hybrid too can misplace such a shell.", "Each charge's spin was chosen at a k-point that splits degenerate levels, and in PBEsol unless another came close there, so a higher one may be the true one. Only the nearest neighbours are listed, so longer bonds may be left out.", "The remaining notes are on the crystal's structure and ground state.", "The gap in r²SCAN is typically 20 to 30% too narrow, by our tests."], "caution": "Some of these results are doubtful; see the notes after them.", "values": {"host_band_gap_eV": 5.91, "stable_charges": [1, 0, -1, -2], "transition_levels": [{"charges": "+1/0", "above_valence_band_eV": 4.26, "below_conduction_band_eV": 1.64}, {"charges": "0/-1", "above_valence_band_eV": 4.81, "below_conduction_band_eV": 1.1}, {"charges": "-1/-2", "above_valence_band_eV": 5.52, "below_conduction_band_eV": 0.39}]}, "structure": {"cell": {"a": 5.718, "b": 8.121, "c": 5.782, "beta": 90.16}, "sites": [["Sr", "1a", 0, 0, 0], ["Sr", "1a", 0.4846, 0, 0.507], ["Sr", "1b", 0.4981, 0.5, 0.4436], ["Ca", "1b", 0.9856, 0.5, 0.9306], ["Hf", "2c", 0.4928, 0.2525, 0.9738], ["Hf", "2c", 0.9938, 0.2519, 0.4712], ["O", "1a", 0.5635, 0, 0.9655], ["O", "1a", 0.9202, 0, 0.4485], ["O", "1b", 0.0655, 0.5, 0.5124], ["O", "1b", 0.3994, 0.5, 0.9856], ["O", "2c", 0.2092, 0.2093, 0.757], ["O", "2c", 0.2846, 0.2158, 0.2631], ["O", "2c", 0.7085, 0.2872, 0.6882], ["O", "2c", 0.7877, 0.3009, 0.1794]], "relaxed_in": "r²SCAN", "starting_structure": "a calculated one from the Materials Project"}, "ground_state": {"method": "r²SCAN", "program": "our DFT code", "energy_above_hull_meV_per_atom": 8, "magnetic_order": "none"}, "notes_on_the_results": {"notes": ["Charges from +1 to −3 were calculated, in a supercell of 80 atoms whose images lie 11.4 Å apart. There, at one mean-value k-point, away from Γ, VASP relaxed 21 defect structures with PBEsol, and then, with r²SCAN, the best at each charge that the defect held. A relaxation stops, often at its first step in the second functional, once it is predicted to gain under 4 meV more in the first or 8 meV in the second, and that gain is counted. One that runs out of steps may have up to 50 meV left. The size correction (after Kumagai and Oba) uses a static permittivity of 26 to 33 by axis. Of two sites it is on the one that is lowest at a charge of +1, by 0.00 eV in PBEsol. Its other charges were started only there, and on another site its levels may differ.", "VASP then ran HSE06 on five of the defect's structures and on the perfect cell, with the atoms held. Those are the states that were stable in r²SCAN or might become so, with any other spin that lay lowest in PBEsol but that neither of the two could hold, and the hybrid hasn't tested any other charge. The valence-band top is the perfect cell's highest level, moved by r²SCAN's step from its k-point to the true top, and the gap of 5.9 eV is HSE06's by our DFT code. These values leave out spin–orbit coupling, which narrows the ground state's gap by 0.09 eV.", "As the Fermi level rises through the gap, the defect's charge goes from +1 to 0, then −1, then −2. (+1/0) lies 4.26 eV above the valence-band top and 1.64 eV below the conduction-band bottom. (0/−1) lies 4.81 eV above the valence-band top and 1.10 eV below the conduction-band bottom. (−1/−2) lies 5.52 eV above the valence-band top and 0.39 eV below the conduction-band bottom.", "Counting from the valence-band top, the study from r²SCAN's energies, in the same gap, has (+1/0) at 4.41 eV; (0/−1) at 4.86 eV; (−1/−2) at 5.42 eV.", "At a charge of +1, it has 6 O at 2.02 Å, where Hf had 6 O at 2.08 Å. At a charge of 0, with one unpaired electron and 89% of the atoms' spin on one Nb, it has 6 O at 2.06 to 2.10 Å, where Hf had 6 O at 2.08 Å. At a charge of −1, with two unpaired electrons and 89% of the atoms' spin on one Nb, it has 6 O at 2.12 to 2.18 Å, where Hf had 6 O at 2.08 Å. At a charge of −2, with three unpaired electrons and 85% of the atoms' spin on one Nb, it has 6 O at 2.17 to 2.20 Å, where Hf had 6 O at 2.08 Å.", "In HSE06 some of the charge is in a band at a charge of −3, so that state is left out.", "HSE06 often makes so wide a gap too narrow, by a few tenths of an eV or, in the widest, by over 2 eV, so levels may lie further from one edge or both than is given, and one just inside the true gap may be missed."], "on_the_method": {"known_error": "Twenty donors' levels were 0.13 eV from measured ones on average, but the eight deeper than 0.1 eV were 0.3 off and the worst 1.2."}}, "run_times": {"this_property": ["Our DFT code, r²SCAN single point (20 atoms, 36 k-points): 29 s on 4 vCPUs (Intel Xeon).", "Our DFT code, HSE06 single point with band energies (20 atoms, 24 k-points, bands at 1 k-point): 89 s on 16 vCPUs (Intel Xeon).", "Our DFT code, r²SCAN single point with band energies (20 atoms, 64 k-points, bands at 4 k-points): 43 s on 4 vCPUs (Intel Xeon).", "Our DFT code, r²SCAN DFPT Γ-point phonons, permittivity and Born charges with their ground state (20 atoms, 36 k-points, further k-points of its own for the field's response): 1.8 min on 16 vCPUs (Intel Xeon).", "pydefect, finite-size charge corrections, 28 runs: 1 to 3 s each on 4 vCPUs, summing to 54 s.", "Its runs, timed or not, include those on the perfect crystal, and the semilocal search for the defect's structures."]}}